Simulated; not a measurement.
{"formula": "La2Hf2O7", "space_group": "Fd-3m", "property": "the optical frequencies, with the atoms that move in each", "method": {"name": "lattice dynamics at Γ, starting from the crystal as relaxed in r²SCAN+rVV10", "program": "our DFT code", "run_in": "r²SCAN+rVV10", "as_run": ["Our DFT code calculated the vibrations at Γ from displacements in r²SCAN+rVV10, for the relaxed crystal."], "in_general": "The harmonic frequencies at the zone centre of the primitive cell are calculated in the ground state's own method and magnetic order, for a metal or an insulator. They leave out the longitudinal shift, anharmonicity and the rest of the zone, so they can't show that a crystal is stable. Against 15 or more crystals' measurements, r²SCAN's and HSE06's highest frequency was typically 2 or 3% off, more if soft. Our DFT code gives the force constants, or VASP the forces on displaced atoms, from which our own scripts take them. The scripts impose the crystal's symmetry and the acoustic sum rule, and find the modes."}, "notes": ["Our DFT code calculated the vibrations at Γ from displacements in r²SCAN+rVV10, for the relaxed crystal."], "structure": {"origin_choice": 2, "cell": {"a": 10.745}, "sites": [["La", "16c", 0, 0, 0], ["Hf", "16d", 0.5, 0.5, 0.5], ["O", "8a", 0.125, 0.125, 0.125], ["O", "48f", 0.4197, 0.125, 0.125]], "relaxed_in": "r²SCAN+rVV10", "starting_structure": "a calculated one from the Materials Project"}, "values": {"lowest_optical_vibration_at_Γ_in_cm⁻¹": 57, "highest_vibration_at_Γ_without_the_longitudinal_shift_in_cm⁻¹": 762}, "notes_on_the_results": {"notes": ["Optical vibrations at Γ in cm⁻¹, each with the element that has the largest share of its kinetic energy: 57 (×3, 97% La), 88 (×3, 50% Hf), 89 (×2, 58% La), 106 (×3, 94% Hf), 136 (×3, 84% La), 137 (×2, 44% O), 169 (×3, 57% Hf), 207 (95% Hf), 240 (×3, 98% O), 249 (×3, 100% O), 266 (86% La), 281 (×3, 98% O), 294 (×3, 56% O), 306 (×3, 100% O), 320 (×2, 100% O), 321 (×2, 51% O), 361 (×3, 91% O), 363 (88% O), 396 (×3, 100% O), 494 (100% O), 502 (×3, 96% O), 518 (×3, 100% O), 571 (×3, 99% O), 587 (×3, 100% O), 762 (×3, 100% O). In a polar crystal these are the transverse frequencies.", "Each element's frequency in cm⁻¹, if one of its atoms moved in every primitive cell, all in step, with the other atoms held, as a root mean square over sites and directions: La 148, Hf 175 and O 432. The root mean square of all the frequencies at Γ, with the three acoustic ones as zero, is 358 cm⁻¹."]}, "run_times": {"this_calculation": ["Our DFT code, r²SCAN+rVV10 finite-difference Γ-point phonons with their ground state (22 atoms, 3×3×3 k-mesh): 36 s on 16 vCPUs (AMD EPYC)."]}}